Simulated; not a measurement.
{"material": "Lu4NiGa12", "space_group": "Im-3m (229)", "method": "Plane-wave PAW DFT in our DFT code, on a perfect, fully ordered crystal, which may really be disordered, or stable only at another pressure or temperature. The main method, r²SCAN, relaxed it at 0 K within its space group, and searched its primitive cell for a lower electronic or magnetic state. Its Fermi surface is in r²SCAN, PBEsol, LAK (the meta-GGA of Lebeda, Aschebrock and Kümmel), HSE06 and r²SCAN with spin–orbit coupling, all from that structure and any moments, with no further search. Spin–orbit coupling is left out unless it's named. The interpolated bands were cut into sheets at a row of energies, for a thermal mean at 295 K, and Chambers's formula was summed over the electrons' semiclassical orbits on them, without magnetic breakdown. Except in any section on phonons, the scattering isn't calculated. Every state is assumed to have either the same mean free path λ or the same relaxation time, whose size then cancels from the weak-field Hall coefficient. In r²SCAN, PBEsol, LAK, HSE06 and r²SCAN with spin–orbit coupling the sheets are the program's coarser ones, since the run with the usual ones failed. The Hall tensors for assumed scattering in r²SCAN, PBEsol, LAK, HSE06 and r²SCAN with spin–orbit coupling, at 295 K, and any bands' parts of them, come instead from further runs, in which our own code summed the weak-field limit of Chambers's formula over the sheets' triangles, with no orbits. Those sheets were cut at the usual accuracy. In r²SCAN, PBEsol and r²SCAN with spin–orbit coupling that sum took a denser row of energies, since its terms change sharply with energy.", "definitions": "The Hall tensor R is that of E = (R B) × J, and is negative for electrons. Its mean is a third of its trace. The Hall density is 1/|eR|, from that mean, and counts the carriers only for a single round pocket. ρλ is the resistivity times an equal path, and its mean is that of the mean conductivity. The Hall mobility is the size of the mean R over the mean resistivity, so in an anisotropic metal it mixes directions. It's left out where the anisotropy is extreme, or puts it above the mobility for every choice of axes. The ballistic conductance is per area of the named plane. x lies along a, y in the plane of a and b, and z at right angles to both.", "tests": "Our tests, as shares of a Hall tensor's largest component (or of 0.5e-10 m³/C, if that is more), for assumed scattering: in the main method, finer meshes and sheets moved about 4,000 metals' tensors at 0 K by a median 0.3%, about one in 100 by over 10%, and the worst by 56%. Our own sum over the triangles stands in for the orbits where the usual sheets failed, where ρλ differs over tenfold between directions, or where the tensors at 0 and 295 K lie very far apart. In PBEsol, VASP with BoltzTraP2 repeated 131 cells of up to 8 atoms within a median 2.5% for equal paths and 5% for equal times, though a tenth were over about 20% off, and the worst 73%. The finer settings moved the mean transverse magnetoresistance at 100 T nm by a median 0.3% of itself and up to 20%, where it's over 0.001%. HSE06's k-mesh is twice as coarse as the others', and neither it nor the phonons' meshes were tested.", "lab_check": "Our Hall coefficients missed their lab check, which was fixed beforehand for equal paths. In 15 nonmagnetic compounds at room temperature, two of them silicides and none an aluminide, the main method's differed from the measured ones by a median 59%, with one sign wrong, and 5 of 14 elements' signs were wrong too. For equal times the compounds' differed by 57%, with no sign wrong. With the phonons' own scattering they differed by 39%, with no sign wrong, in the 14 that gave a value. Most of the measurements are of films or were read off figures, and three doubtful ones were left out. Other studies of three of our worst misses, which we looked for only afterwards, differ from those used by up to tenfold and lie nearer to ours, so these figures may overstate our errors up to twofold.", "doubts": ["Some of these results are doubtful; see the notes after them."], "with_the_phonons'_scattering": "Its phonons weren't calculated, so its stability is unchecked too.", "Hall_coefficient_at_295_K_for_assumed_scattering_1e-10_m3_C": {"r²SCAN": {"equal_mean_free_paths": 0.966, "equal_relaxation_times": -2.87}, "PBEsol": {"equal_mean_free_paths": -2.88, "equal_relaxation_times": -6.26}, "LAK": {"equal_mean_free_paths": -7.69, "equal_relaxation_times": -7.69}, "HSE06": {"equal_mean_free_paths": -3.05, "equal_relaxation_times": -4.44}, "r²SCAN with spin–orbit coupling": {"equal_mean_free_paths": 0.858, "equal_relaxation_times": -5.71}}, "its_mean_for_equal_paths": {"sign": "The methods disagree on its sign.", "range_across_methods_1e-10_m3_C": 8.66, "as_percent_of_their_mean_size": 280.0, "equal_times_give_the_opposite_sign_in": ["r²SCAN", "r²SCAN with spin–orbit coupling"]}, "from_that_mean": {"PBEsol": {"sign": "as of electrons", "Hall_density_1e22_per_cm3": 2.17, "Hall_density_per_atom": 0.377, "Hall_mobility_for_each_nm_of_path_cm2_V_s": 0.871}, "LAK": {"sign": "as of electrons", "Hall_density_1e22_per_cm3": 0.812, "Hall_density_per_atom": 0.141, "Hall_mobility_for_each_nm_of_path_cm2_V_s": 2.42}, "HSE06": {"sign": "as of electrons", "Hall_density_1e22_per_cm3": 2.05, "Hall_density_per_atom": 0.356, "Hall_mobility_for_each_nm_of_path_cm2_V_s": 0.929}}, "by_band_in_r²SCAN_for_equal_paths": {"about": "The bands near the Fermi level, upwards in energy, but for those with next to no part. Two that a screw axis sticks together on a face of the zone count as one.", "bands": [{"percent_of_the_conductivity": 2.4, "part_of_the_mean_Hall_coefficient_1e-10_m3_C": 1.22}, {"percent_of_the_conductivity": 4.1, "part_of_the_mean_Hall_coefficient_1e-10_m3_C": 1.65}, {"percent_of_the_conductivity": 43.1, "part_of_the_mean_Hall_coefficient_1e-10_m3_C": 31.5}, {"percent_of_the_conductivity": 50.2, "part_of_the_mean_Hall_coefficient_1e-10_m3_C": -33.3}, {"percent_of_the_conductivity": 0.1, "part_of_the_mean_Hall_coefficient_1e-10_m3_C": -0.109}]}, "magnetoresistance": {"about": "The rise of the resistivity in a field, in % and to no finer than 0.001, for equal paths. It depends only on the field times the path. A mean is over fields and currents along x, y and z. These values have no lab check.", "transverse_mean": {"r²SCAN": {"100 T nm": 11.0, "1000 T nm": 280.0}, "PBEsol": {"100 T nm": 12.0, "1000 T nm": 270.0}, "LAK": {"100 T nm": 10.0, "1000 T nm": 290.0}, "HSE06": {"100 T nm": 11.0, "1000 T nm": 290.0}, "r²SCAN with spin–orbit coupling": {"100 T nm": 10.0, "1000 T nm": 280.0}}, "longitudinal_mean": {"r²SCAN": {"100 T nm": 6.9, "1000 T nm": 48.0}, "PBEsol": {"100 T nm": 7.3, "1000 T nm": 54.0}, "LAK": {"100 T nm": 6.0, "1000 T nm": 45.0}, "HSE06": {"100 T nm": 6.5, "1000 T nm": 44.0}, "r²SCAN with spin–orbit coupling": {"100 T nm": 5.8, "1000 T nm": 44.0}}}, "Fermi_surface": {"r²SCAN": {"rho_lambda_1e-16_ohm_m2": 31.6, "mean_speed_1e5_m_s": 7.02, "ballistic_conductance_1e15_S_m2": {"(001)": 0.234, "(110)": 0.235, "(111)": 0.24}}, "PBEsol": {"rho_lambda_1e-16_ohm_m2": 33.1, "mean_speed_1e5_m_s": 6.7, "ballistic_conductance_1e15_S_m2": {"(001)": 0.224, "(110)": 0.225, "(111)": 0.229}}, "LAK": {"rho_lambda_1e-16_ohm_m2": 31.7, "mean_speed_1e5_m_s": 6.99, "ballistic_conductance_1e15_S_m2": {"(001)": 0.234, "(110)": 0.234, "(111)": 0.239}}, "HSE06": {"rho_lambda_1e-16_ohm_m2": 32.8, "mean_speed_1e5_m_s": 7.8, "ballistic_conductance_1e15_S_m2": {"(001)": 0.225, "(110)": 0.226, "(111)": 0.232}}, "r²SCAN with spin–orbit coupling": {"rho_lambda_1e-16_ohm_m2": 34.1, "mean_speed_1e5_m_s": 6.75, "ballistic_conductance_1e15_S_m2": {"(001)": 0.216, "(110)": 0.218, "(111)": 0.223}}}, "at_0_K": {"Hall_coefficient_1e-10_m3_C": {"r²SCAN": {"equal_mean_free_paths": 16.9, "equal_relaxation_times": 3.44}}, "largest_change_of_a_component_with_finer_meshes_and_sheets_in_r²SCAN": {"equal_mean_free_paths": {"1e-10_m3_C": 0.18, "percent_of_the_largest_component": 1.1}, "equal_relaxation_times": {"1e-10_m3_C": 0.096, "percent_of_the_largest_component": 2.8}}}, "copper_calculated_likewise": {"Hall_coefficient_at_295_K_1e-10_m3_C": {"with_the_phonons'_scattering": {"r²SCAN": -0.399, "PBEsol": -0.389, "RPBE": -0.477}, "equal_mean_free_paths": {"r²SCAN": -0.357, "PBEsol": -0.358, "LAK": -0.35, "HSE06": -0.375}, "equal_relaxation_times": {"r²SCAN": -0.452, "PBEsol": -0.453, "LAK": -0.444, "HSE06": -0.472}}, "transverse_magnetoresistance_at_100_T_nm_percent": {"r²SCAN": 0.027, "PBEsol": 0.027, "LAK": 0.027, "HSE06": 0.028}}, "structure_in_r²SCAN": {"conventional_cell": {"lengths_A": [8.3932, 8.3932, 8.3932], "angles_deg": [90.0, 90.0, 90.0]}, "primitive_vectors_A": [[-4.1966, 4.1966, 4.1966], [4.1966, -4.1966, 4.1966], [4.1966, 4.1966, -4.1966]], "fractional_sites": [["Lu", 0.5, 0.5, 0.5], ["Lu", 0.0, 0.0, 0.5], ["Lu", 0.0, 0.5, 0.0], ["Lu", 0.5, 0.0, 0.0], ["Ni", 0.0, 0.0, 0.0], ["Ga", 0.5, 0.75, 0.25], ["Ga", 0.5, 0.25, 0.75], ["Ga", 0.25, 0.5, 0.75], ["Ga", 0.75, 0.5, 0.25], ["Ga", 0.75, 0.25, 0.5], ["Ga", 0.25, 0.75, 0.5], ["Ga", 0.0, 0.2872, 0.2872], ["Ga", 0.0, 0.7128, 0.7128], ["Ga", 0.2872, 0.0, 0.2872], ["Ga", 0.7128, 0.0, 0.7128], ["Ga", 0.2872, 0.2872, 0.0], ["Ga", 0.7128, 0.7128, 0.0]]}, "notes_on_the_results": {"doubts": ["The mean Hall coefficient's sign depends on the scattering: r²SCAN's for equal paths is the opposite of that for equal times, and so may be wrong.", "In r²SCAN its bands' parts of the mean Hall coefficient for equal paths nearly cancel, so unequal scattering could change even its sign.", "In HSE06 the Hall tensor's terms change sharply with energy, which our row of energies may not resolve, so at 295 K it may be 10% off or more."]}, "run_times": ["r²SCAN relaxation of the crystal, with a search for lower electronic states, in our DFT code (17 atoms): 153 s on 32 vCPUs (Intel Xeon).", "r²SCAN Fermi sheets at 295 K, with their orbits in a magnetic field, in our DFT code, in which at least one calculation stopped for want of memory: 71 s on 16 vCPUs (AMD EPYC).", "r²SCAN Fermi sheets at 295 K, with their orbits in a magnetic field, in our DFT code (17 atoms): 248 s on 16 vCPUs (Intel Xeon).", "r²SCAN Fermi sheets at 0 K, with their orbits in a magnetic field, in our DFT code, 2 runs (17 atoms): 73 to 296 s each on 16 vCPUs (Intel Xeon).", "PBEsol Fermi sheets at 295 K, with their orbits in a magnetic field, in our DFT code, in which at least one calculation stopped for want of memory: 68 s on 16 vCPUs (AMD EPYC).", "PBEsol Fermi sheets at 295 K, with their orbits in a magnetic field, in our DFT code (17 atoms): 94 s on 16 vCPUs (Intel Xeon).", "LAK Fermi sheets at 295 K, with their orbits in a magnetic field, in our DFT code, in which at least one calculation stopped for want of memory: 114 s on 16 vCPUs (AMD EPYC).", "LAK Fermi sheets at 295 K, with their orbits in a magnetic field, in our DFT code (17 atoms): 143 s on 16 vCPUs (AMD EPYC 9755).", "HSE06 Fermi sheets at 295 K, with their orbits in a magnetic field, in our DFT code, in which at least one calculation stopped for want of memory: 181 s on 16 vCPUs (AMD EPYC).", "HSE06 Fermi sheets at 295 K, with their orbits in a magnetic field, in our DFT code (17 atoms): 145 s on 16 vCPUs (Intel Xeon).", "r²SCAN with spin–orbit coupling Fermi sheets at 295 K, with their orbits in a magnetic field, in our DFT code, in which at least one calculation stopped for want of memory: 1,022 s on 16 vCPUs (Intel Xeon).", "r²SCAN with spin–orbit coupling Fermi sheets at 295 K, with their orbits in a magnetic field, in our DFT code (17 atoms): 447 s on 16 vCPUs (Intel Xeon).", "r²SCAN Fermi sheets at 295 K, for the sum over their triangles, in our DFT code, 2 runs (17 atoms): 1,797 to 2,878 s each on 16 vCPUs (AMD EPYC, Intel Xeon).", "PBEsol Fermi sheets at 295 K, for the sum over their triangles, in our DFT code, 2 runs (17 atoms): 1,068 to 3,532 s each on 16 vCPUs (AMD EPYC, Intel Xeon).", "LAK Fermi sheets at 295 K, for the sum over their triangles, in our DFT code, in which at least one calculation stopped for want of memory: 64 s on 16 vCPUs (AMD EPYC).", "LAK Fermi sheets at 295 K, for the sum over their triangles, in our DFT code (17 atoms): 964 s on 32 vCPUs (Intel Xeon).", "HSE06 Fermi sheets at 295 K, for the sum over their triangles, in our DFT code (17 atoms): 3,643 s on 16 vCPUs (Intel Xeon).", "r²SCAN with spin–orbit coupling Fermi sheets at 295 K, for the sum over their triangles, in our DFT code, in which at least one calculation stopped for want of memory, 2 runs: 195 to 310 s each on 16 vCPUs (AMD EPYC, Intel Xeon).", "r²SCAN with spin–orbit coupling Fermi sheets at 295 K, for the sum over their triangles, in our DFT code, 2 runs (17 atoms): 2,715 to 4,046 s each on 32 vCPUs (AMD EPYC, Intel Xeon)."]}